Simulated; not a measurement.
{"formula": "Ca3IrO6", "space_group": "P2_1/c", "property": "infrared spectrum", "method": {"name": "r²SCAN, from the harmonic vibrations at Γ and the Born charges, with those charges from Berry phases, and with the electronic permittivity in PBEsol+U (U = 2.5 eV on Ir)", "program": "dft", "known_error": "In our tests of r²SCAN on 200 measured infrared and Raman lines of 41 crystals, half of the frequencies were within 1.6% and nine in ten within 7%, soft ones worst, but no intensity was compared with a measurement; none of those tests was on a magnet."}, "notes": ["By symmetry, the optical modes are 12Ag + 12Bg, seen in Raman spectra alone; and 17Au + 16Bu, seen in infrared spectra alone.", "Only a few kinds of bond are examined in naming a mode's motion, so it may also stretch others.", "The magnetic order has less symmetry than the atoms, and the modes are averaged over its domains, so any splitting that it causes is left out.", "The lines are at their harmonic, transverse frequencies. Stability away from Γ wasn't calculated. Intensities are areas, averaged over directions and for a mole of the formula as it's written. A relative one has the largest as 100, and is null where symmetry forbids the line. Brackets give the direction of the field that is absorbed. Only the main shares of the kinetic energy are given.", "The values leave out spin–orbit coupling.", "The remaining notes are on the crystal's structure and ground state.", "The magnetic orders were compared without spin–orbit coupling, which is strong on Ir, and can change which is lowest.", "r²SCAN can choose the wrong magnetic order, or give one to a crystal that really has none."], "caution": "Some of these results are doubtful; see the notes after them.", "structure": {"cell": {"a": 5.518, "b": 5.807, "c": 9.688, "beta": 124.67}, "sites": [["Ca", "2a", 0, 0, 0], ["Ca", "4e", 0.2636, 0.0617, 0.7456], ["Ir", "2d", 0.5, 0, 0.5], ["O", "4e", 0.1586, 0.0515, 0.2738], ["O", "4e", 0.2679, 0.6779, 0.0519], ["O", "4e", 0.4003, 0.2235, 0.0694]], "relaxed_in": "r²SCAN", "starting_structure": "a calculated one from the Open Quantum Materials Database"}, "values": {"infrared_active_lines": 33, "strongest_line_cm-1": 570, "its_intensity_km_per_mol": 1684, "total_intensity_km_per_mol": 10372, "highest_polar_longitudinal_frequency_cm-1": 692, "lines": [{"frequency_cm-1": 83, "symmetry": "Au (∥ b)", "relative_intensity": 0, "raman_active": false, "kinetic_energy": "Ir 57%, O 25%, Ca 18%", "motion": "shifts IrO₆ groups"}, {"frequency_cm-1": 94, "symmetry": "Bu (⊥ b)", "relative_intensity": 6, "raman_active": false, "kinetic_energy": "Ir 58%, O 27%", "motion": "shifts IrO₆ groups"}, {"frequency_cm-1": 119, "symmetry": "Au (∥ b)", "relative_intensity": 0, "raman_active": false, "kinetic_energy": "Ir 67%, Ca 16%, O 16%", "motion": "shifts IrO₆ groups"}, {"frequency_cm-1": 121, "symmetry": "Ag", "relative_intensity": null, "raman_active": true, "kinetic_energy": "Ca 60%, O 40%"}, {"frequency_cm-1": 131, "symmetry": "Bg", "relative_intensity": null, "raman_active": true, "kinetic_energy": "O 64%, Ca 36%", "motion": "turns IrO₆ groups"}, {"frequency_cm-1": 142, "symmetry": "Au (∥ b)", "relative_intensity": 2, "raman_active": false, "kinetic_energy": "Ca 87%"}, {"frequency_cm-1": 144, "symmetry": "Ag", "relative_intensity": null, "raman_active": true, "kinetic_energy": "O 73%, Ca 27%", "motion": "turns IrO₆ groups"}, {"frequency_cm-1": 155, "symmetry": "Bu (⊥ b)", "relative_intensity": 19, "raman_active": false, "kinetic_energy": "Ca 68%, Ir 18%"}, {"frequency_cm-1": 164, "symmetry": "Bu (⊥ b)", "relative_intensity": 2, "raman_active": false, "kinetic_energy": "Ca 84%"}, {"frequency_cm-1": 167, "symmetry": "Au (∥ b)", "relative_intensity": 1, "raman_active": false, "kinetic_energy": "Ca 83%"}, {"frequency_cm-1": 178, "symmetry": "Bg", "relative_intensity": null, "raman_active": true, "kinetic_energy": "Ca 78%, O 22%"}, {"frequency_cm-1": 188, "symmetry": "Ag", "relative_intensity": null, "raman_active": true, "kinetic_energy": "Ca 93%"}, {"frequency_cm-1": 195, "symmetry": "Bu (⊥ b)", "relative_intensity": 22, "raman_active": false, "kinetic_energy": "Ca 66%, O 17%, Ir 17%"}, {"frequency_cm-1": 204, "symmetry": "Bg", "relative_intensity": null, "raman_active": true, "kinetic_energy": "O 69%, Ca 31%", "motion": "turns IrO₆ groups"}, {"frequency_cm-1": 212, "symmetry": "Au (∥ b)", "relative_intensity": 20, "raman_active": false, "kinetic_energy": "Ca 70%, O 20%"}, {"frequency_cm-1": 215, "symmetry": "Bg", "relative_intensity": null, "raman_active": true, "kinetic_energy": "Ca 58%, O 42%"}, {"frequency_cm-1": 217, "symmetry": "Au (∥ b)", "relative_intensity": 0, "raman_active": false, "kinetic_energy": "Ca 73%, Ir 19%"}, {"frequency_cm-1": 240, "symmetry": "Ag", "relative_intensity": null, "raman_active": true, "kinetic_energy": "O 72%, Ca 28%", "motion": "turns IrO₆ groups"}, {"frequency_cm-1": 241, "symmetry": "Bu (⊥ b)", "relative_intensity": 17, "raman_active": false, "kinetic_energy": "Ca 85%"}, {"frequency_cm-1": 245, "symmetry": "Au (∥ b)", "relative_intensity": 3, "raman_active": false, "kinetic_energy": "O 81%", "motion": "bends IrO₆ groups"}, {"frequency_cm-1": 246, "symmetry": "Ag", "relative_intensity": null, "raman_active": true, "kinetic_energy": "Ca 71%, O 29%"}, {"frequency_cm-1": 254, "symmetry": "Bg", "relative_intensity": null, "raman_active": true, "kinetic_energy": "Ca 53%, O 47%"}, {"frequency_cm-1": 263, "symmetry": "Bu (⊥ b)", "relative_intensity": 26, "raman_active": false, "kinetic_energy": "Ca 78%, O 17%"}, {"frequency_cm-1": 279, "symmetry": "Au (∥ b)", "relative_intensity": 8, "raman_active": false, "kinetic_energy": "Ca 73%, O 20%"}, {"frequency_cm-1": 280, "symmetry": "Bg", "relative_intensity": null, "raman_active": true, "kinetic_energy": "O 68%, Ca 32%", "motion": "turns IrO₆ groups"}, {"frequency_cm-1": 285, "symmetry": "Bu (⊥ b)", "relative_intensity": 10, "raman_active": false, "kinetic_energy": "Ca 50%, O 39%"}, {"frequency_cm-1": 289, "symmetry": "Ag", "relative_intensity": null, "raman_active": true, "kinetic_energy": "O 86%", "motion": "turns IrO₆ groups"}, {"frequency_cm-1": 291, "symmetry": "Au (∥ b)", "relative_intensity": 0, "raman_active": false, "kinetic_energy": "Ca 63%, O 34%"}, {"frequency_cm-1": 297, "symmetry": "Bu (⊥ b)", "relative_intensity": 0, "raman_active": false, "kinetic_energy": "O 75%, Ca 17%", "motion": "bends IrO₆ groups"}, {"frequency_cm-1": 309, "symmetry": "Au (∥ b)", "relative_intensity": 4, "raman_active": false, "kinetic_energy": "O 76%, Ca 18%", "motion": "bends IrO₆ groups"}, {"frequency_cm-1": 319, "symmetry": "Bu (⊥ b)", "relative_intensity": 3, "raman_active": false, "kinetic_energy": "O 64%, Ca 19%, Ir 17%", "motion": "bends IrO₆ groups"}, {"frequency_cm-1": 339, "symmetry": "Au (∥ b)", "relative_intensity": 3, "raman_active": false, "kinetic_energy": "O 72%, Ca 19%", "motion": "bends IrO₆ groups"}, {"frequency_cm-1": 365, "symmetry": "Bu (⊥ b)", "relative_intensity": 5, "raman_active": false, "kinetic_energy": "O 57%, Ca 34%", "motion": "bends IrO₆ groups"}, {"frequency_cm-1": 365, "symmetry": "Au (∥ b)", "relative_intensity": 46, "raman_active": false, "kinetic_energy": "O 73%", "motion": "bends IrO₆ groups"}, {"frequency_cm-1": 373, "symmetry": "Bu (⊥ b)", "relative_intensity": 35, "raman_active": false, "kinetic_energy": "O 82%", "motion": "bends IrO₆ groups"}, {"frequency_cm-1": 379, "symmetry": "Ag", "relative_intensity": null, "raman_active": true, "kinetic_energy": "O 95%", "motion": "bends IrO₆ groups"}, {"frequency_cm-1": 392, "symmetry": "Bg", "relative_intensity": null, "raman_active": true, "kinetic_energy": "O 94%", "motion": "bends IrO₆ groups"}, {"frequency_cm-1": 393, "symmetry": "Bu (⊥ b)", "relative_intensity": 57, "raman_active": false, "kinetic_energy": "O 76%", "motion": "bends IrO₆ groups"}, {"frequency_cm-1": 411, "symmetry": "Ag", "relative_intensity": null, "raman_active": true, "kinetic_energy": "O 100%", "motion": "bends IrO₆ groups"}, {"frequency_cm-1": 417, "symmetry": "Au (∥ b)", "relative_intensity": 12, "raman_active": false, "kinetic_energy": "O 79%", "motion": "bends IrO₆ groups"}, {"frequency_cm-1": 424, "symmetry": "Ag", "relative_intensity": null, "raman_active": true, "kinetic_energy": "O 99%", "motion": "bends IrO₆ groups"}, {"frequency_cm-1": 431, "symmetry": "Bg", "relative_intensity": null, "raman_active": true, "kinetic_energy": "O 97%", "motion": "bends IrO₆ groups"}, {"frequency_cm-1": 434, "symmetry": "Bu (⊥ b)", "relative_intensity": 5, "raman_active": false, "kinetic_energy": "O 91%", "motion": "bends IrO₆ groups"}, {"frequency_cm-1": 439, "symmetry": "Au (∥ b)", "relative_intensity": 2, "raman_active": false, "kinetic_energy": "O 86%", "motion": "bends IrO₆ groups"}, {"frequency_cm-1": 448, "symmetry": "Bg", "relative_intensity": null, "raman_active": true, "kinetic_energy": "O 99%", "motion": "bends IrO₆ groups"}, {"frequency_cm-1": 562, "symmetry": "Ag", "relative_intensity": null, "raman_active": true, "kinetic_energy": "O 100%", "motion": "stretches Ir–O antisymmetrically"}, {"frequency_cm-1": 563, "symmetry": "Bu (⊥ b)", "relative_intensity": 70, "raman_active": false, "kinetic_energy": "O 94%", "motion": "stretches Ir–O antisymmetrically"}, {"frequency_cm-1": 570, "symmetry": "Au (∥ b)", "relative_intensity": 100, "raman_active": false, "kinetic_energy": "O 93%", "motion": "stretches Ir–O antisymmetrically"}, {"frequency_cm-1": 579, "symmetry": "Bu (⊥ b)", "relative_intensity": 72, "raman_active": false, "kinetic_energy": "O 93%", "motion": "stretches Ir–O antisymmetrically"}, {"frequency_cm-1": 587, "symmetry": "Bg", "relative_intensity": null, "raman_active": true, "kinetic_energy": "O 100%", "motion": "stretches Ir–O antisymmetrically"}, {"frequency_cm-1": 591, "symmetry": "Ag", "relative_intensity": null, "raman_active": true, "kinetic_energy": "O 100%", "motion": "stretches Ir–O antisymmetrically"}, {"frequency_cm-1": 605, "symmetry": "Au (∥ b)", "relative_intensity": 11, "raman_active": false, "kinetic_energy": "O 90%", "motion": "stretches Ir–O antisymmetrically"}, {"frequency_cm-1": 614, "symmetry": "Bu (⊥ b)", "relative_intensity": 53, "raman_active": false, "kinetic_energy": "O 91%", "motion": "stretches Ir–O antisymmetrically"}, {"frequency_cm-1": 629, "symmetry": "Au (∥ b)", "relative_intensity": 0, "raman_active": false, "kinetic_energy": "O 90%", "motion": "stretches Ir–O antisymmetrically"}, {"frequency_cm-1": 651, "symmetry": "Bg", "relative_intensity": null, "raman_active": true, "kinetic_energy": "O 98%", "motion": "stretches Ir–O antisymmetrically"}, {"frequency_cm-1": 728, "symmetry": "Bg", "relative_intensity": null, "raman_active": true, "kinetic_energy": "O 100%", "motion": "stretches Ir–O symmetrically"}, {"frequency_cm-1": 742, "symmetry": "Ag", "relative_intensity": null, "raman_active": true, "kinetic_energy": "O 100%", "motion": "stretches Ir–O symmetrically"}]}, "ground_state": {"method": "r²SCAN", "program": "dft", "energy_above_hull_meV_per_atom": 0, "magnetic_order": "antiferromagnetic"}, "notes_on_the_results": {"notes": ["HSE06 gave no electronic permittivity. The response to a field didn't converge with the k-points of our usual mesh, and no finer one was run. So PBEsol stood in for HSE06, with a U of 2.5 eV on Ir. In our tests PBEsol+U's value was 8 to 34% above HSE06's in seven magnets, and 81% in one with a narrow gap, so it doesn't compare well with another crystal's in HSE06.", "The Born charges, as means over directions and each element's atoms, are 2.71 for Ca, 6.49 for Ir and −2.44 for O. A line's dipole needn't follow from the mean Born charges, since their principal values run from 2.11 to 3.49 for Ca and from −4.29 to −1.47 for O.", "The remaining notes are on the crystal's structure and ground state.", "Without a U, the gap in r²SCAN of a compound with moments on an open d shell can be several times too narrow."]}, "run_times": {"this_property": ["r²SCAN finite-difference Γ-point phonons with their ground state (40 atoms, 90 k-points, spin-polarised): 67 min on 16 vCPUs (AMD EPYC).", "r²SCAN single point with Berry-phase polarisation, 61 runs (40 atoms, 5×5×5 k-mesh, spin-polarised): 6.3 to 15 min each on 16 vCPUs, summing to 10 h.", "HSE06 single point (40 atoms, 16 k-points, spin-polarised): 1.8 min on 16 vCPUs (AMD EPYC).", "HSE06 DFPT permittivity and Born charges with their ground state (40 atoms, 16 k-points, spin-polarised): 82 min on 32 vCPUs (AMD EPYC).", "PBEsol+U single point, 7 runs (40 atoms, spin-polarised): from 14 s (16 k-points) to 54 s (90 k-points) on 16 vCPUs, summing to 2.8 min.", "PBEsol+U search for the lowest filling of the orbitals (40 atoms, 8 k-points, spin-polarised, light settings): 28 s on 4 vCPUs (AMD EPYC).", "PBEsol+U single point with band energies, 3 runs (40 atoms, 90 k-points, spin-polarised): from 46 s (bands at 15 k-points) to 1.9 min (bands at 155 k-points) on 16 vCPUs (AMD EPYC), summing to 3.6 min.", "PBEsol+U DFPT permittivity and Born charges with their ground state (40 atoms, 90 k-points, 144-point k-mesh for the field's response in a reduced basis, spin-polarised): 23 min on 32 vCPUs (Intel Xeon).", "Together these used 242 vCPU-hours."]}}